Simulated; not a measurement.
{"formula": "SrHfO3", "space_group": "Cmcm", "property": "elastic stiffness", "method": {"name": "r²SCAN, from the stresses under small strains with the atoms relaxed, at 0 K", "program": "dft", "known_error": "In our tests of r²SCAN on semiconductors and insulators without moments, the bulk modulus was typically 6% from the measured one (167 crystals), and the shear modulus 4%, mostly too high (57)."}, "notes": ["The values leave out spin–orbit coupling.", "The remaining notes are on the crystal's structure and ground state.", "The gap in r²SCAN is typically 20 to 30% too narrow, by our tests."], "caution": "Some of these results are doubtful; see the notes after them.", "structure": {"cell": {"a": 8.13, "b": 8.225, "c": 8.183}, "sites": [["Sr", "4c", 0, 0.0065, 0.25], ["Sr", "4c", 0, 0.51, 0.25], ["Hf", "8d", 0.25, 0.25, 0], ["O", "8e", 0.2143, 0, 0], ["O", "8f", 0, 0.2832, 0.0434], ["O", "8g", 0.2053, 0.746, 0.25]], "relaxed_in": "r²SCAN", "starting_structure": "a calculated one from the Materials Project"}, "values": {"bulk_modulus_GPa": null, "shear_modulus_GPa": null, "young_modulus_GPa": null, "poisson_ratio": null, "elastically_stable": null, "elastic_constants_GPa": null, "density_g_per_cm3": 7.63}, "measured": ["Measured on SrHfO3 (orthorhombic perovskite, Pnma): density 7.6 g/cm³.", "Measured on SrHfO3 (perovskite): density 7.74 g/cm³ (from unit-cell volume)."], "ground_state": {"method": "r²SCAN", "program": "dft", "energy_above_hull_meV_per_atom": 0, "magnetic_order": "none"}, "notes_on_the_results": {"notes": ["A strain of about 1% moves atoms by up to 0.33 Å, and that cell ends about 3 meV per atom below the relaxed crystal. So the crystal is unstable, or only a small barrier keeps it from a lower structure, and there are no reliable elastic constants. Atoms of the site O3, counting that element's sites in the structure's order, move furthest, one of them roughly along [120], under the strain ε₃ = −1%, ε₆ = +1.5% (x along a and y in the plane of a and b).", "A linear fit to the stresses all the same gives, in GPa, C₁₁ = 311, C₁₂ = 85.5, C₁₃ = 83.9, C₂₂ = 298, C₂₃ = 123, C₃₃ = 305, C₄₄ = 99.4, C₅₅ = 93.2, C₆₆ = 56.4 (atoms relaxed under strains of about 1%, x along a and y in the plane of a and b). Hill's mean of those gives a bulk modulus of 166 GPa and a shear modulus of 88.5 GPa. These numbers may be far off, and don't count as results.", "That fit includes the lower structure's stress, so its numbers aren't this crystal's."]}, "run_times": {"this_property": ["r²SCAN relaxation in a fixed cell for the elastic constants, 6 runs (20 atoms, 72 k-points): from 12 s (4 steps) to 19 s (6 steps) on 16 vCPUs (AMD EPYC), summing to 89 s."]}}